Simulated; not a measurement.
{"formula": "Na2ZnSiO4", "space_group": "Pna2_1", "property": "electronic permittivity and Born charges", "method": {"name": "HSE06 perturbation theory, with the ions held, on the structure from r²SCAN", "program": "dft", "known_error": "In our tests of HSE06 on 19 crystals without moments, the electronic permittivity was typically 2% from the measured one, and at worst 35% too low."}, "notes": ["The indices and the reflectance, at normal incidence, hold well below the gap and above the vibrations, and the polarisability is by Clausius and Mossotti's relation. A single permittivity is a mean over directions, and the single index and the reflectance follow from the mean electronic permittivity. The principal indices are listed lowest first, and the birefringence is their spread.", "Tensors have x along a and y in the plane of a and b, and a Born tensor is that of the atom at its site's listed position, with a row for each direction of the field. An element's sites are numbered in the structure's order.", "The structure's stability wasn't tested in HSE06.", "The remaining notes are on the crystal's structure and ground state.", "The gap in r²SCAN is typically 20 to 30% too narrow, by our tests."], "values": {"electronic_permittivity": 2.53, "refractive_index": 1.59, "principal_refractive_indices": [1.584, 1.592, 1.597], "birefringence": 0.013, "reflectance_below_the_gap": 0.052, "electronic_polarisability_Å3_per_formula_unit": 8.08, "electronic_permittivity_tensor": [[2.55, 0, 0], [0, 2.53, 0], [0, 0, 2.51]], "born_charges_e": [{"site": "Na1", "mean": 1.09, "tensor": [[1.06, -0.01, 0.02], [-0.04, 1.11, 0.03], [-0.01, 0.02, 1.1]]}, {"site": "Na2", "mean": 1.04, "tensor": [[1.03, -0.01, 0.01], [-0.02, 1.05, -0.01], [-0.02, -0.01, 1.03]]}, {"site": "Zn", "mean": 2.01, "tensor": [[2.05, -0.05, -0.08], [0.06, 2.0, 0.1], [0.12, -0.1, 1.97]]}, {"site": "Si", "mean": 2.9, "tensor": [[2.95, 0.05, -0.29], [-0.04, 2.89, -0.3], [0.26, 0.3, 2.88]]}, {"site": "O1", "mean": -1.77, "tensor": [[-2.38, -0.22, 0.3], [-0.21, -1.35, 0.03], [0.46, 0.14, -1.59]]}, {"site": "O2", "mean": -1.75, "tensor": [[-1.3, -0.15, -0.04], [-0.14, -2.35, -0.31], [-0.17, -0.43, -1.6]]}, {"site": "O3", "mean": -1.75, "tensor": [[-1.38, 0.14, -0.17], [0.2, -1.99, 0.56], [-0.31, 0.45, -1.89]]}, {"site": "O4", "mean": -1.76, "tensor": [[-2.02, 0.03, 0.58], [0.05, -1.36, -0.13], [0.48, -0.2, -1.88]]}]}, "structure": {"cell": {"a": 10.816, "b": 5.229, "c": 7.087}, "sites": [["Na", "4a", 0.0921, 0.2525, 0], ["Na", "4a", 0.1571, 0.7883, 0.2468], ["Zn", "4a", 0.1564, 0.7982, 0.7493], ["Si", "4a", 0.094, 0.3034, 0.498], ["O", "4a", 0.0533, 0.7623, 0.9727], ["O", "4a", 0.1094, 0.6132, 0.5248], ["O", "4a", 0.1455, 0.1649, 0.689], ["O", "4a", 0.1694, 0.2196, 0.3067]], "relaxed_in": "r²SCAN", "starting_structure": "a calculated one from the Materials Project"}, "ground_state": {"method": "r²SCAN", "program": "dft", "energy_above_hull_meV_per_atom": 0, "magnetic_order": "none"}, "run_times": {"this_property": ["HSE06 single point (32 atoms, 8 k-points): 61 s on 16 vCPUs (Intel Xeon).", "HSE06 DFPT permittivity and Born charges with their ground state (32 atoms, 8 k-points, further k-points of its own for the field's response): 4.0 min on 16 vCPUs (Intel Xeon).", "Together these used 80 vCPU-minutes."]}}